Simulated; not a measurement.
{"formula": "CsCoAsCl6", "space_group": "C2", "property": "band gap", "method": {"name": "HSE06, without phonons or spin–orbit coupling", "program": "dft", "known_error": "In our tests on 44 magnetic insulators of 3d metals, HSE06 missed the measured gap, mostly an edge of absorption, by 0.7 eV on average, and was usually too wide."}, "notes": ["HSE06's band edges were sought on its k-mesh, at points where the ground state's bands lie at or near their edges, and where its own levels pointed to a narrower gap. So a place that symmetry doesn't fix is usually taken from those bands, and is only rough.", "Excitations within a partly filled d shell can absorb light far below this gap.", "Coordinates of k are in the reciprocal axes of the conventional cell.", "The remaining notes are on the crystal's structure and ground state.", "The crystal's structure is within 0.1 Å of space group P312.", "r²SCAN+U+rVV10 can choose the wrong magnetic order, or give one to a crystal that really has none.", "With a U, an order of the d orbitals can distort a crystal far more than it really does."], "caution": "The crystal's structure or ground state is in some doubt; see the notes after the results.", "structure": {"cell": {"a": 6.365, "b": 11.077, "c": 7.816, "beta": 90.04}, "sites": [["Cs", "2a", 0, 0, 0], ["Co", "2b", 0, 0.6671, 0.5], ["As", "2b", 0, 0.334, 0.5], ["Cl", "4c", 0.1287, 0.5033, 0.6833], ["Cl", "4c", 0.177, 0.8161, 0.6805], ["Cl", "4c", 0.1869, 0.1819, 0.6817]], "relaxed_in": "r²SCAN+U+rVV10 (U = 2.3 eV on Co)", "starting_structure": "a calculated one from the Alexandria database"}, "values": {"band_gap_eV": 3.73, "gap_type": "direct", "valence_top_at": "near k = (0.19, 0, −0.46)", "conduction_bottom_at": "near k = (0.19, 0, −0.46)", "least_direct_gap_eV": 3.73, "sizes_of_the_largest_moments_within_atomic_spheres_μB": {"Co": 2.69}}, "ground_state": {"method": "r²SCAN+U+rVV10", "program": "dft", "energy_above_hull_meV_per_atom": 85, "band_gap_eV": 2.83, "magnetic_order": "ferromagnetic", "kind_of_order_is_decided_in_this_method": false}, "notes_on_the_results": {"notes": ["Both edges belong to the minority spin.", "The remaining notes are on the crystal's structure and ground state.", "The crystal's relaxation began in space group P312 with 9 atoms in the primitive cell, and didn't keep that symmetry.", "The magnetic order is undecided, since the lowest states are too close to rank with confidence."]}, "run_times": {"this_property": ["HSE06 single point with band energies (9 atoms, 24 k-points, bands at 2 k-points, spin-polarised): 57 s on 16 vCPUs (Intel Xeon)."]}}